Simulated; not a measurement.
{"material": "amorphous Al₀.₉B₀.₁O₁.₅ on 4H-SiC", "family": "amorphous insulators on GaN and silicon carbide", "design": {"channel": "4H-SiC", "host": "Al", "guest": "B", "share": 0.1, "nitrogen": 0}, "what": "one periodic stack of amorphous Al₀.₉B₀.₁O₁.₅ and 4H-SiC(0001), with two interfaces", "formula": "Al43B5C120H24O84Si120", "method": "Quenched from the melt with the learned potential PET-MAD, and partly relaxed in r²SCAN with the channel's inner planes held. The barriers use this stack's line-up, HSE06 edges for the channel, and dielectric-dependent PBE0 edges for the vibrating glass. The channel is two mirrored halves, whose backs are capped with hydrogen and face each other across a gap.", "check_against_measurements": {"summary": "Barriers for holes were compared with 18 photoemission values from three groups, mostly of simple oxides on GaN. A change of insulator within one group's values was 0.63 eV off, against 1.03 eV for predicting no change, but among the metal oxides alone it was hardly better than predicting no change. Barriers for electrons failed the same check (1.6 eV off, no better than no change), and oxynitrides, the interface's own dipole and the other properties are unchecked.", "properties": {"barrier for holes": {"bar": "missed, with an error in a change of 0.63 eV, where 0.5 was allowed and predicting no change gives 1.03", "least_change_taken_as_resolved": "0.65 eV"}}, "failed": {"barrier for electrons": "an error in a change of 1.63 eV, against a bar of 0.50 and 1.60 for predicting no change"}}, "known_limit": "Against 12 measured cases on GaN and SiC, ten of this method's conduction edges were within about 0.8 eV, as often high as low. MgO's was about 3 eV too low, and that of an oxide of Al and Ti 1.5 eV too high. So a change in the barrier for electrons between insulators was no better than predicting none.", "caveats": ["By our own rule, a cell is partly crystallised if its cations' strongest Bragg peak is over half a perfect crystal's. Glassy ones have 0.15 to 0.4 of it, and some lie between.", "The hybrid's gaps of these glasses can miss those of real films by about 2 eV either way. Silica's is 9.9 eV against a measured 8.9 (Afanas'ev and Stesmans, 2000), and MgO's barriers on GaN are 2.3 eV for holes and 0.1 for electrons, against a measured 1.2 and 2.8 (Supardan and colleagues, 2019)."], "against_photoemission": "This very pair wasn't compared. In the check's Al₂O₃ on 4H-SiC, the insulator's conduction edge over the channel's valence edge is 0.82 eV below one group's measured value, and the barrier for holes is 0.71 eV above one group's measured value. This design may miss by another amount.", "quench_ps": 13.8, "partly_crystallised": false, "strongest_bragg_peak_of_the_cations": 0.234, "barriers_ev": {"electrons": 0.624, "holes": 3.611}, "r2scan_gap_at_one_k_point_ev": 2.986, "largest_force_left_ev_angstrom": 0.065, "structure_from_learned_potential": {"lattice_angstrom": [[9.228, 5.328, 0.0], [-9.228, 5.328, 0.0], [0.0, 0.0, 45.424]], "sites_fractional": [["Si", 0.0082, 0.514, 0.6052], ["Si", 0.1701, 0.8366, 0.6046], ["Si", 0.0025, 0.0, 0.6038], ["Si", 0.1763, 0.3396, 0.6059], ["Si", 0.3403, 0.6743, 0.6042], ["Si", 0.3315, 0.168, 0.6022], ["Si", 0.5026, 0.5077, 0.6007], ["Si", 0.6693, 0.8358, 0.6032], ["Si", 0.5038, 0.0111, 0.6042], ["Si", 0.6691, 0.3386, 0.6009], ["Si", 0.835, 0.6692, 0.6006], ["Si", 0.8339, 0.1753, 0.6055], ["C", 0.1743, 0.6743, 0.5899], ["C", 0.3335, 0.0025, 0.5895], ["C", 0.1655, 0.1686, 0.59], ["C", 0.3357, 0.5057, 0.5891], ["C", 0.5056, 0.8419, 0.5904], ["C", 0.4992, 0.3368, 0.589], ["C", 0.6696, 0.6717, 0.5876], ["C", 0.8364, 0.0057, 0.5917], ["C", 0.6705, 0.1728, 0.5888], ["C", 0.8374, 0.5039, 0.5888], ["C", 0.0034, 0.8355, 0.5892], ["C", 0.0058, 0.3407, 0.5928], ["Si", 0.1682, 0.6682, 0.5483], ["Si", 0.3329, 0.9997, 0.5481], ["Si", 0.1659, 0.1668, 0.5482], ["Si", 0.333, 0.5008, 0.5479], ["Si", 0.5008, 0.8349, 0.5484], ["Si", 0.4993, 0.3335, 0.5474], ["Si", 0.6669, 0.6676, 0.5469], ["Si", 0.8338, 0.0013, 0.5487], ["Si", 0.6675, 0.1673, 0.5478], ["Si", 0.8345, 0.5004, 0.5475], ["Si", 0.0011, 0.8339, 0.5477], ["Si", 0.0011, 0.3348, 0.5494], ["C", 0.1667, 0.5, 0.5341], ["C", 0.3333, 0.8333, 0.5341], ["C", 0.1667, 1.0, 0.5341], ["C", 0.3333, 0.3333, 0.5341], ["C", 0.5, 0.6667, 0.5341], ["C", 0.5, 0.1667, 0.5341], ["C", 0.6667, 0.5, 0.5341], ["C", 0.8333, 0.8333, 0.5341], ["C", 0.6667, 1.0, 0.5341], ["C", 0.8333, 0.3333, 0.5341], ["C", 0.0, 0.6667, 0.5341], ["C", 0.0, 0.1667, 0.5341], ["Si", 0.1667, 0.5, 0.4924], ["Si", 0.3333, 0.8333, 0.4924], ["Si", 0.1667, 1.0, 0.4924], ["Si", 0.3333, 0.3333, 0.4924], ["Si", 0.5, 0.6667, 0.4924], ["Si", 0.5, 0.1667, 0.4924], ["Si", 0.6667, 0.5, 0.4924], ["Si", 0.8333, 0.8333, 0.4924], ["Si", 0.6667, 1.0, 0.4924], ["Si", 0.8333, 0.3333, 0.4924], ["Si", 0.0, 0.6667, 0.4924], ["Si", 0.0, 0.1667, 0.4924], ["C", 0.1667, 0.6667, 0.4785], ["C", 0.3333, 0.0, 0.4785], ["C", 0.1667, 0.1667, 0.4785], ["C", 0.3333, 0.5, 0.4785], ["C", 0.5, 0.8333, 0.4785], ["C", 0.5, 0.3333, 0.4785], ["C", 0.6667, 0.6667, 0.4785], ["C", 0.8333, 0.0, 0.4785], ["C", 0.6667, 0.1667, 0.4785], ["C", 0.8333, 0.5, 0.4785], ["C", 0.0, 0.8333, 0.4785], ["C", 0.0, 0.3333, 0.4785], ["Si", 0.1667, 0.6667, 0.437], ["Si", 0.3333, 0.0, 0.437], ["Si", 0.1667, 0.1667, 0.437], ["Si", 0.3333, 0.5, 0.437], ["Si", 0.5, 0.8333, 0.437], ["Si", 0.5, 0.3333, 0.437], ["Si", 0.6667, 0.6667, 0.437], ["Si", 0.8333, 0.0, 0.437], ["Si", 0.6667, 0.1667, 0.437], ["Si", 0.8333, 0.5, 0.437], ["Si", 0.0, 0.8333, 0.437], ["Si", 0.0, 0.3333, 0.437], ["C", 1.0, 0.5, 0.4233], ["C", 0.1667, 0.8333, 0.4233], ["C", 0.0, 0.0, 0.4233], ["C", 0.1667, 0.3333, 0.4233], ["C", 0.3333, 0.6667, 0.4233], ["C", 0.3333, 0.1667, 0.4233], ["C", 0.5, 0.5, 0.4233], ["C", 0.6667, 0.8333, 0.4233], ["C", 0.5, 1.0, 0.4233], ["C", 0.6667, 0.3333, 0.4233], ["C", 0.8333, 0.6667, 0.4233], ["C", 0.8333, 0.1667, 0.4233], ["Si", 1.0, 0.5, 0.3816], ["Si", 0.1667, 0.8333, 0.3816], ["Si", 0.0, 0.0, 0.3816], ["Si", 0.1667, 0.3333, 0.3816], ["Si", 0.3333, 0.6667, 0.3816], ["Si", 0.3333, 0.1667, 0.3816], ["Si", 0.5, 0.5, 0.3816], ["Si", 0.6667, 0.8333, 0.3816], ["Si", 0.5, 1.0, 0.3816], ["Si", 0.6667, 0.3333, 0.3816], ["Si", 0.8333, 0.6667, 0.3816], ["Si", 0.8333, 0.1667, 0.3816], ["C", 0.1667, 0.6667, 0.3677], ["C", 0.3333, 0.0, 0.3677], ["C", 0.1667, 0.1667, 0.3677], ["C", 0.3333, 0.5, 0.3677], ["C", 0.5, 0.8333, 0.3677], ["C", 0.5, 0.3333, 0.3677], ["C", 0.6667, 0.6667, 0.3677], ["C", 0.8333, 0.0, 0.3677], ["C", 0.6667, 0.1667, 0.3677], ["C", 0.8333, 0.5, 0.3677], ["C", 0.0, 0.8333, 0.3677], ["C", 0.0, 0.3333, 0.3677], ["H", 0.1667, 0.6667, 0.3441], ["H", 0.3333, 0.0, 0.3441], ["H", 0.1667, 0.1667, 0.3441], ["H", 0.3333, 0.5, 0.3441], ["H", 0.5, 0.8333, 0.3441], ["H", 0.5, 0.3333, 0.3441], ["H", 0.6667, 0.6667, 0.3441], ["H", 0.8333, 0.0, 0.3441], ["H", 0.6667, 0.1667, 0.3441], ["H", 0.8333, 0.5, 0.3441], ["H", 0.0, 0.8333, 0.3441], ["H", 0.0, 0.3333, 0.3441], ["Si", 0.9979, 0.5056, 0.9978], ["Si", 0.1712, 0.8389, 0.9987], ["Si", 0.9973, 0.9991, 0.0002], ["Si", 0.167, 0.3351, 0.9983], ["Si", 0.3332, 0.6737, 0.001], ["Si", 0.3324, 0.1688, 1.0], ["Si", 0.501, 0.5067, 0.0014], ["Si", 0.6683, 0.839, 0.0017], ["Si", 0.5002, 0.0066, 0.9999], ["Si", 0.6664, 0.3331, 0.9991], ["Si", 0.829, 0.6614, 0.9999], ["Si", 0.8328, 0.1691, 0.0013], ["C", 0.1646, 0.6695, 0.0134], ["C", 0.3343, 0.0036, 0.0147], ["C", 0.1642, 0.1682, 0.0131], ["C", 0.3316, 0.5019, 0.014], ["C", 0.5017, 0.8396, 0.0139], ["C", 0.5013, 0.3377, 0.0129], ["C", 0.6683, 0.671, 0.0145], ["C", 0.8344, 0.0029, 0.015], ["C", 0.6664, 0.1696, 0.0143], ["C", 0.831, 0.4989, 0.014], ["C", 0.9984, 0.8315, 0.0124], ["C", 0.0019, 0.3384, 0.0122], ["Si", 0.1658, 0.6671, 0.055], ["Si", 0.3335, 0.0003, 0.0555], ["Si", 0.1661, 0.1671, 0.0551], ["Si", 0.3324, 0.4996, 0.0554], ["Si", 0.5002, 0.8348, 0.0555], ["Si", 0.5005, 0.3339, 0.0551], ["Si", 0.6673, 0.6674, 0.0559], ["Si", 0.8337, 0.0005, 0.056], ["Si", 0.6663, 0.1673, 0.0556], ["Si", 0.833, 0.4997, 0.0553], ["Si", 0.9999, 0.8327, 0.0548], ["Si", 0.001, 0.3349, 0.0547], ["C", 0.1667, 0.5, 0.0692], ["C", 0.3333, 0.8333, 0.0692], ["C", 0.1667, 1.0, 0.0692], ["C", 0.3333, 0.3333, 0.0692], ["C", 0.5, 0.6667, 0.0692], ["C", 0.5, 0.1667, 0.0692], ["C", 0.6667, 0.5, 0.0692], ["C", 0.8333, 0.8333, 0.0692], ["C", 0.6667, 1.0, 0.0692], ["C", 0.8333, 0.3333, 0.0692], ["C", 0.0, 0.6667, 0.0692], ["C", 0.0, 0.1667, 0.0692], ["Si", 0.1667, 0.5, 0.1109], ["Si", 0.3333, 0.8333, 0.1109], ["Si", 0.1667, 1.0, 0.1109], ["Si", 0.3333, 0.3333, 0.1109], ["Si", 0.5, 0.6667, 0.1109], ["Si", 0.5, 0.1667, 0.1109], ["Si", 0.6667, 0.5, 0.1109], ["Si", 0.8333, 0.8333, 0.1109], ["Si", 0.6667, 1.0, 0.1109], ["Si", 0.8333, 0.3333, 0.1109], ["Si", 0.0, 0.6667, 0.1109], ["Si", 0.0, 0.1667, 0.1109], ["C", 0.1667, 0.6667, 0.1247], ["C", 0.3333, 0.0, 0.1247], ["C", 0.1667, 0.1667, 0.1247], ["C", 0.3333, 0.5, 0.1247], ["C", 0.5, 0.8333, 0.1247], ["C", 0.5, 0.3333, 0.1247], ["C", 0.6667, 0.6667, 0.1247], ["C", 0.8333, 0.0, 0.1247], ["C", 0.6667, 0.1667, 0.1247], ["C", 0.8333, 0.5, 0.1247], ["C", 0.0, 0.8333, 0.1247], ["C", 0.0, 0.3333, 0.1247], ["Si", 0.1667, 0.6667, 0.1663], ["Si", 0.3333, 0.0, 0.1663], ["Si", 0.1667, 0.1667, 0.1663], ["Si", 0.3333, 0.5, 0.1663], ["Si", 0.5, 0.8333, 0.1663], ["Si", 0.5, 0.3333, 0.1663], ["Si", 0.6667, 0.6667, 0.1663], ["Si", 0.8333, 0.0, 0.1663], ["Si", 0.6667, 0.1667, 0.1663], ["Si", 0.8333, 0.5, 0.1663], ["Si", 0.0, 0.8333, 0.1663], ["Si", 0.0, 0.3333, 0.1663], ["C", 1.0, 0.5, 0.18], ["C", 0.1667, 0.8333, 0.18], ["C", 0.0, 0.0, 0.18], ["C", 0.1667, 0.3333, 0.18], ["C", 0.3333, 0.6667, 0.18], ["C", 0.3333, 0.1667, 0.18], ["C", 0.5, 0.5, 0.18], ["C", 0.6667, 0.8333, 0.18], ["C", 0.5, 1.0, 0.18], ["C", 0.6667, 0.3333, 0.18], ["C", 0.8333, 0.6667, 0.18], ["C", 0.8333, 0.1667, 0.18], ["Si", 1.0, 0.5, 0.2217], ["Si", 0.1667, 0.8333, 0.2217], ["Si", 0.0, 0.0, 0.2217], ["Si", 0.1667, 0.3333, 0.2217], ["Si", 0.3333, 0.6667, 0.2217], ["Si", 0.3333, 0.1667, 0.2217], ["Si", 0.5, 0.5, 0.2217], ["Si", 0.6667, 0.8333, 0.2217], ["Si", 0.5, 1.0, 0.2217], ["Si", 0.6667, 0.3333, 0.2217], ["Si", 0.8333, 0.6667, 0.2217], ["Si", 0.8333, 0.1667, 0.2217], ["C", 0.1667, 0.6667, 0.2356], ["C", 0.3333, 0.0, 0.2356], ["C", 0.1667, 0.1667, 0.2356], ["C", 0.3333, 0.5, 0.2356], ["C", 0.5, 0.8333, 0.2356], ["C", 0.5, 0.3333, 0.2356], ["C", 0.6667, 0.6667, 0.2356], ["C", 0.8333, 0.0, 0.2356], ["C", 0.6667, 0.1667, 0.2356], ["C", 0.8333, 0.5, 0.2356], ["C", 0.0, 0.8333, 0.2356], ["C", 0.0, 0.3333, 0.2356], ["H", 0.1667, 0.6667, 0.2592], ["H", 0.3333, 0.0, 0.2592], ["H", 0.1667, 0.1667, 0.2592], ["H", 0.3333, 0.5, 0.2592], ["H", 0.5, 0.8333, 0.2592], ["H", 0.5, 0.3333, 0.2592], ["H", 0.6667, 0.6667, 0.2592], ["H", 0.8333, 0.0, 0.2592], ["H", 0.6667, 0.1667, 0.2592], ["H", 0.8333, 0.5, 0.2592], ["H", 0.0, 0.8333, 0.2592], ["H", 0.0, 0.3333, 0.2592], ["O", 0.3024, 0.4807, 0.8581], ["Al", 0.3921, 0.055, 0.7195], ["Al", 0.3206, 0.3304, 0.6687], ["O", 0.363, 0.6807, 0.6396], ["Al", 0.4619, 0.6269, 0.7184], ["Al", 0.8147, 0.4206, 0.8794], ["O", 0.3844, 0.5168, 0.6875], ["O", 0.9847, 0.9724, 0.7368], ["O", 0.7174, 0.171, 0.7595], ["Al", 0.3374, 0.143, 0.8939], ["Al", 0.9186, 0.5286, 0.8252], ["O", 0.9726, 0.7117, 0.8161], ["O", 0.6834, 0.8427, 0.9648], ["O", 0.5072, 0.0421, 0.6387], ["O", 0.1802, 0.2034, 0.8163], ["O", 0.5156, 0.2428, 0.732], ["O", 0.9671, 0.2236, 0.7198], ["O", 0.6935, 0.2213, 0.6827], ["O", 0.34, 0.677, 0.9657], ["Al", 0.3449, 0.5333, 0.9508], ["Al", 0.8254, 0.4811, 0.9412], ["O", 0.2919, 0.5026, 0.9149], ["Al", 0.1017, 0.7856, 0.7876], ["Al", 0.2385, 0.7292, 0.7365], ["O", 0.3296, 0.1635, 0.9649], ["O", 0.0385, 0.8391, 0.6877], ["O", 0.0195, 0.5564, 0.6392], ["B", 0.8044, 0.1886, 0.8404], ["Al", 0.7352, 0.6726, 0.89], ["O", 0.4991, 0.0253, 0.9636], ["Al", 0.8612, 0.521, 0.7577], ["O", 0.1957, 0.6972, 0.7754], ["O", 0.7451, 0.5483, 0.7291], ["O", 0.1901, 0.0042, 0.9157], ["Al", 0.6342, 0.1596, 0.9362], ["O", 0.7263, 0.947, 0.7309], ["Al", 0.3315, 0.1722, 0.8226], ["O", 0.9783, 0.5136, 0.9626], ["O", 0.8198, 0.1527, 0.9659], ["O", 0.3443, 0.1202, 0.857], ["Al", 0.5099, 0.1829, 0.6606], ["O", 0.8114, 0.1766, 0.6411], ["B", 0.7121, 0.8936, 0.7032], ["Al", 0.1612, 0.5213, 0.7857], ["Al", 0.5591, 0.9208, 0.752], ["O", 0.9998, 0.9719, 0.6405], ["O", 0.5061, 0.5381, 0.9652], ["Al", 0.6548, 0.2375, 0.7891], ["O", 0.1061, 0.4347, 0.7511], ["O", 0.5012, 0.3459, 0.6763], ["O", 0.7105, 0.6454, 0.6846], ["O", 0.7826, 0.2351, 0.8674], ["O", 0.4069, 0.7349, 0.7379], ["O", 0.7145, 0.0551, 0.9179], ["O", 0.4674, 0.1254, 0.9167], ["Al", 0.9235, 0.269, 0.7552], ["Al", 0.0502, 0.8554, 0.7269], ["O", 0.6433, 0.8379, 0.7762], ["O", 0.467, 0.1552, 0.799], ["Al", 0.9913, 0.1136, 0.8119], ["O", 0.5124, 0.5468, 0.7483], ["O", 0.519, 0.5269, 0.6375], ["O", 0.9164, 0.9253, 0.7998], ["Al", 0.6547, 0.4948, 0.6561], ["O", 0.1906, 0.3542, 0.9612], ["Al", 0.5768, 0.4204, 0.7456], ["O", 0.438, 0.3701, 0.8184], ["O", 0.7955, 0.629, 0.9634], ["O", 0.9961, 0.5131, 0.8588], ["Al", 0.0042, 0.095, 0.7059], ["Al", 0.2896, 0.4083, 0.8215], ["O", 0.9457, 0.481, 0.7892], ["O", 0.6814, 0.4107, 0.7758], ["O", 0.2116, 0.3444, 0.6406], ["Al", 0.8445, 0.7745, 0.8234], ["O", 0.8197, 0.6655, 0.6371], ["Al", 0.8647, 0.2017, 0.8995], ["O", 0.5802, 0.7801, 0.6938], ["Al", 0.4193, 0.4915, 0.8902], ["Al", 0.6761, 0.212, 0.7224], ["O", 0.3236, 0.1614, 0.6387], ["Al", 0.4962, 0.6678, 0.6589], ["Al", 0.5388, 0.65, 0.7839], ["O", 0.9544, 0.353, 0.6759], ["O", 0.892, 0.1293, 0.8405], ["Al", 0.1179, 0.4433, 0.8592], ["O", 0.6764, 0.3269, 0.9623], ["O", 0.1295, 0.6264, 0.7051], ["O", 0.9326, 0.1399, 0.7773], ["O", 0.6723, 0.8117, 0.6399], ["O", 0.7471, 0.4534, 0.8424], ["O", 0.4477, 0.9439, 0.7782], ["O", 0.5333, 0.0192, 0.7221], ["Al", 0.3269, 0.0191, 0.9452], ["O", 0.3132, 0.2941, 0.9013], ["O", 0.8383, 0.9473, 0.6868], ["Al", 0.0468, 0.6746, 0.6686], ["O", 0.3516, 0.0545, 0.6833], ["O", 0.0484, 0.3307, 0.89], ["O", 0.5732, 0.5265, 0.8684], ["O", 0.1907, 0.8607, 0.9635], ["O", 0.2403, 0.9618, 0.7974], ["O", 0.6677, 0.6386, 0.8083], ["Al", 0.1604, 0.3048, 0.9173], ["Al", 0.183, 0.0064, 0.6633], ["O", 0.9794, 0.7213, 0.7556], ["O", 0.8295, 0.7794, 0.8602], ["B", 0.7811, 0.5866, 0.7003], ["O", 0.1694, 0.1557, 0.6866], ["O", 0.5779, 0.6312, 0.9136], ["O", 0.8672, 0.554, 0.685], ["O", 0.8024, 0.5507, 0.9043], ["O", 0.9759, 0.9923, 0.9643], ["O", 0.8356, 0.8248, 0.9208], ["O", 0.7498, 0.2163, 0.8165], ["O", 0.1156, 0.4145, 0.8192], ["B", 0.3846, 0.009, 0.7909], ["Al", 0.6797, 0.6904, 0.9459], ["O", 0.9873, 0.1202, 0.9191], ["Al", 0.6056, 0.4889, 0.8338], ["Al", 0.8155, 0.0108, 0.9442], ["Al", 0.8413, 0.9535, 0.7647], ["O", 0.8038, 0.3277, 0.9161], ["O", 0.1626, 0.8422, 0.6416], ["B", 0.8235, 0.2559, 0.6663], ["Al", 0.0185, 0.9655, 0.9269], ["Al", 0.0234, 0.4257, 0.7103], ["O", 0.6591, 0.3481, 0.637], ["Al", 0.8355, 0.8223, 0.6582], ["O", 0.3537, 0.5563, 0.7945], ["O", 0.8621, 0.3873, 0.7324], ["O", 0.2348, 0.9014, 0.734]]}, "structure_after_r2scan": {"lattice_angstrom": [[9.228, 5.328, 0.0], [-9.228, 5.328, 0.0], [0.0, 0.0, 45.424]], "sites_fractional": [["Si", 0.0062, 0.5082, 0.605], ["Si", 0.168, 0.8317, 0.604], ["Si", 0.0001, 0.995, 0.6038], ["Si", 0.1736, 0.334, 0.6058], ["Si", 0.3377, 0.6694, 0.6042], ["Si", 0.3289, 0.1629, 0.6024], ["Si", 0.5004, 0.5026, 0.6005], ["Si", 0.6663, 0.8309, 0.6031], ["Si", 0.5016, 0.0063, 0.6039], ["Si", 0.6676, 0.3338, 0.6011], ["Si", 0.8328, 0.6637, 0.6006], ["Si", 0.8318, 0.1699, 0.6052], ["C", 0.1721, 0.6695, 0.5898], ["C", 0.3318, 0.9988, 0.5893], ["C", 0.1635, 0.164, 0.5899], ["C", 0.3337, 0.5013, 0.5892], ["C", 0.5031, 0.8375, 0.5904], ["C", 0.4975, 0.3323, 0.5892], ["C", 0.6678, 0.6674, 0.5877], ["C", 0.8342, 0.0011, 0.5917], ["C", 0.669, 0.1688, 0.5887], ["C", 0.8356, 0.4993, 0.5889], ["C", 0.001, 0.831, 0.5891], ["C", 0.0037, 0.336, 0.5927], ["Si", 0.168, 0.6674, 0.5483], ["Si", 0.3326, 0.9991, 0.548], ["Si", 0.1655, 0.1659, 0.5482], ["Si", 0.3327, 0.5001, 0.5479], ["Si", 0.5005, 0.8343, 0.5484], ["Si", 0.4989, 0.3326, 0.5475], ["Si", 0.6666, 0.667, 0.5469], ["Si", 0.8334, 0.0004, 0.5487], ["Si", 0.6673, 0.1669, 0.5477], ["Si", 0.8342, 0.4996, 0.5476], ["Si", 0.0007, 0.8331, 0.5477], ["Si", 0.0009, 0.334, 0.5493], ["C", 0.1667, 0.5, 0.5341], ["C", 0.3333, 0.8333, 0.5341], ["C", 0.1667, 1.0, 0.5341], ["C", 0.3333, 0.3333, 0.5341], ["C", 0.5, 0.6667, 0.5341], ["C", 0.5, 0.1667, 0.5341], ["C", 0.6667, 0.5, 0.5341], ["C", 0.8333, 0.8333, 0.5341], ["C", 0.6667, 1.0, 0.5341], ["C", 0.8333, 0.3333, 0.5341], ["C", 0.0, 0.6667, 0.5341], ["C", 0.0, 0.1667, 0.5341], ["Si", 0.1667, 0.5, 0.4924], ["Si", 0.3333, 0.8333, 0.4924], ["Si", 0.1667, 1.0, 0.4924], ["Si", 0.3333, 0.3333, 0.4924], ["Si", 0.5, 0.6667, 0.4924], ["Si", 0.5, 0.1667, 0.4924], ["Si", 0.6667, 0.5, 0.4924], ["Si", 0.8333, 0.8333, 0.4924], ["Si", 0.6667, 1.0, 0.4924], ["Si", 0.8333, 0.3333, 0.4924], ["Si", 0.0, 0.6667, 0.4924], ["Si", 0.0, 0.1667, 0.4924], ["C", 0.1667, 0.6667, 0.4785], ["C", 0.3333, 0.0, 0.4785], ["C", 0.1667, 0.1667, 0.4785], ["C", 0.3333, 0.5, 0.4785], ["C", 0.5, 0.8333, 0.4785], ["C", 0.5, 0.3333, 0.4785], ["C", 0.6667, 0.6667, 0.4785], ["C", 0.8333, 0.0, 0.4785], ["C", 0.6667, 0.1667, 0.4785], ["C", 0.8333, 0.5, 0.4785], ["C", 0.0, 0.8333, 0.4785], ["C", 0.0, 0.3333, 0.4785], ["Si", 0.1667, 0.6667, 0.437], ["Si", 0.3333, 0.0, 0.437], ["Si", 0.1667, 0.1667, 0.437], ["Si", 0.3333, 0.5, 0.437], ["Si", 0.5, 0.8333, 0.437], ["Si", 0.5, 0.3333, 0.437], ["Si", 0.6667, 0.6667, 0.437], ["Si", 0.8333, 0.0, 0.437], ["Si", 0.6667, 0.1667, 0.437], ["Si", 0.8333, 0.5, 0.437], ["Si", 0.0, 0.8333, 0.437], ["Si", 0.0, 0.3333, 0.437], ["C", 1.0, 0.5, 0.4233], ["C", 0.1667, 0.8333, 0.4233], ["C", 0.0, 0.0, 0.4233], ["C", 0.1667, 0.3333, 0.4233], ["C", 0.3333, 0.6667, 0.4233], ["C", 0.3333, 0.1667, 0.4233], ["C", 0.5, 0.5, 0.4233], ["C", 0.6667, 0.8333, 0.4233], ["C", 0.5, 1.0, 0.4233], ["C", 0.6667, 0.3333, 0.4233], ["C", 0.8333, 0.6667, 0.4233], ["C", 0.8333, 0.1667, 0.4233], ["Si", 1.0, 0.5, 0.3816], ["Si", 0.1667, 0.8333, 0.3816], ["Si", 0.0, 0.0, 0.3816], ["Si", 0.1667, 0.3333, 0.3816], ["Si", 0.3333, 0.6667, 0.3816], ["Si", 0.3333, 0.1667, 0.3816], ["Si", 0.5, 0.5, 0.3816], ["Si", 0.6667, 0.8333, 0.3816], ["Si", 0.5, 1.0, 0.3816], ["Si", 0.6667, 0.3333, 0.3816], ["Si", 0.8333, 0.6667, 0.3816], ["Si", 0.8333, 0.1667, 0.3816], ["C", 0.1667, 0.6667, 0.3677], ["C", 0.3333, 0.0, 0.3677], ["C", 0.1667, 0.1667, 0.3677], ["C", 0.3333, 0.5, 0.3677], ["C", 0.5, 0.8333, 0.3677], ["C", 0.5, 0.3333, 0.3677], ["C", 0.6667, 0.6667, 0.3677], ["C", 0.8333, 0.0, 0.3677], ["C", 0.6667, 0.1667, 0.3677], ["C", 0.8333, 0.5, 0.3677], ["C", 0.0, 0.8333, 0.3677], ["C", 0.0, 0.3333, 0.3677], ["H", 0.1667, 0.6667, 0.3441], ["H", 0.3333, 0.0, 0.3441], ["H", 0.1667, 0.1667, 0.3441], ["H", 0.3333, 0.5, 0.3441], ["H", 0.5, 0.8333, 0.3441], ["H", 0.5, 0.3333, 0.3441], ["H", 0.6667, 0.6667, 0.3441], ["H", 0.8333, 0.0, 0.3441], ["H", 0.6667, 0.1667, 0.3441], ["H", 0.8333, 0.5, 0.3441], ["H", 0.0, 0.8333, 0.3441], ["H", 0.0, 0.3333, 0.3441], ["Si", 0.9969, 0.5014, 0.9979], ["Si", 0.1693, 0.835, 0.9991], ["Si", 0.996, 0.9949, 0.0004], ["Si", 0.1653, 0.3307, 0.9985], ["Si", 0.331, 0.6695, 0.0007], ["Si", 0.3312, 0.165, 0.9998], ["Si", 0.4995, 0.5028, 0.0013], ["Si", 0.6668, 0.8337, 0.0016], ["Si", 0.4988, 0.002, 0.0004], ["Si", 0.6654, 0.3293, 0.9991], ["Si", 0.8276, 0.6569, 0.9999], ["Si", 0.8306, 0.165, 0.0013], ["C", 0.1635, 0.6661, 0.0133], ["C", 0.3332, 0.0003, 0.0147], ["C", 0.1633, 0.1644, 0.013], ["C", 0.3302, 0.4984, 0.0138], ["C", 0.5002, 0.835, 0.0136], ["C", 0.5, 0.3342, 0.0126], ["C", 0.6669, 0.667, 0.0144], ["C", 0.8328, 0.9992, 0.0148], ["C", 0.6652, 0.1662, 0.0144], ["C", 0.8302, 0.4953, 0.0139], ["C", 0.9969, 0.828, 0.0125], ["C", 0.0002, 0.3343, 0.0121], ["Si", 0.1656, 0.6664, 0.0549], ["Si", 0.3333, 0.9998, 0.0555], ["Si", 0.1659, 0.1664, 0.055], ["Si", 0.3321, 0.4991, 0.0553], ["Si", 0.5, 0.834, 0.0554], ["Si", 0.5003, 0.3334, 0.055], ["Si", 0.6671, 0.6668, 0.0558], ["Si", 0.8333, 0.9998, 0.0559], ["Si", 0.6661, 0.1668, 0.0556], ["Si", 0.8328, 0.499, 0.0553], ["Si", 0.9994, 0.8319, 0.0548], ["Si", 0.0006, 0.3341, 0.0547], ["C", 0.1667, 0.5, 0.0692], ["C", 0.3333, 0.8333, 0.0692], ["C", 0.1667, 1.0, 0.0692], ["C", 0.3333, 0.3333, 0.0692], ["C", 0.5, 0.6667, 0.0692], ["C", 0.5, 0.1667, 0.0692], ["C", 0.6667, 0.5, 0.0692], ["C", 0.8333, 0.8333, 0.0692], ["C", 0.6667, 1.0, 0.0692], ["C", 0.8333, 0.3333, 0.0692], ["C", 0.0, 0.6667, 0.0692], ["C", 0.0, 0.1667, 0.0692], ["Si", 0.1667, 0.5, 0.1109], ["Si", 0.3333, 0.8333, 0.1109], ["Si", 0.1667, 1.0, 0.1109], ["Si", 0.3333, 0.3333, 0.1109], ["Si", 0.5, 0.6667, 0.1109], ["Si", 0.5, 0.1667, 0.1109], ["Si", 0.6667, 0.5, 0.1109], ["Si", 0.8333, 0.8333, 0.1109], ["Si", 0.6667, 1.0, 0.1109], ["Si", 0.8333, 0.3333, 0.1109], ["Si", 0.0, 0.6667, 0.1109], ["Si", 0.0, 0.1667, 0.1109], ["C", 0.1667, 0.6667, 0.1247], ["C", 0.3333, 0.0, 0.1247], ["C", 0.1667, 0.1667, 0.1247], ["C", 0.3333, 0.5, 0.1247], ["C", 0.5, 0.8333, 0.1247], ["C", 0.5, 0.3333, 0.1247], ["C", 0.6667, 0.6667, 0.1247], ["C", 0.8333, 0.0, 0.1247], ["C", 0.6667, 0.1667, 0.1247], ["C", 0.8333, 0.5, 0.1247], ["C", 0.0, 0.8333, 0.1247], ["C", 0.0, 0.3333, 0.1247], ["Si", 0.1667, 0.6667, 0.1663], ["Si", 0.3333, 0.0, 0.1663], ["Si", 0.1667, 0.1667, 0.1663], ["Si", 0.3333, 0.5, 0.1663], ["Si", 0.5, 0.8333, 0.1663], ["Si", 0.5, 0.3333, 0.1663], ["Si", 0.6667, 0.6667, 0.1663], ["Si", 0.8333, 0.0, 0.1663], ["Si", 0.6667, 0.1667, 0.1663], ["Si", 0.8333, 0.5, 0.1663], ["Si", 0.0, 0.8333, 0.1663], ["Si", 0.0, 0.3333, 0.1663], ["C", 1.0, 0.5, 0.18], ["C", 0.1667, 0.8333, 0.18], ["C", 0.0, 0.0, 0.18], ["C", 0.1667, 0.3333, 0.18], ["C", 0.3333, 0.6667, 0.18], ["C", 0.3333, 0.1667, 0.18], ["C", 0.5, 0.5, 0.18], ["C", 0.6667, 0.8333, 0.18], ["C", 0.5, 1.0, 0.18], ["C", 0.6667, 0.3333, 0.18], ["C", 0.8333, 0.6667, 0.18], ["C", 0.8333, 0.1667, 0.18], ["Si", 1.0, 0.5, 0.2217], ["Si", 0.1667, 0.8333, 0.2217], ["Si", 0.0, 0.0, 0.2217], ["Si", 0.1667, 0.3333, 0.2217], ["Si", 0.3333, 0.6667, 0.2217], ["Si", 0.3333, 0.1667, 0.2217], ["Si", 0.5, 0.5, 0.2217], ["Si", 0.6667, 0.8333, 0.2217], ["Si", 0.5, 1.0, 0.2217], ["Si", 0.6667, 0.3333, 0.2217], ["Si", 0.8333, 0.6667, 0.2217], ["Si", 0.8333, 0.1667, 0.2217], ["C", 0.1667, 0.6667, 0.2356], ["C", 0.3333, 0.0, 0.2356], ["C", 0.1667, 0.1667, 0.2356], ["C", 0.3333, 0.5, 0.2356], ["C", 0.5, 0.8333, 0.2356], ["C", 0.5, 0.3333, 0.2356], ["C", 0.6667, 0.6667, 0.2356], ["C", 0.8333, 0.0, 0.2356], ["C", 0.6667, 0.1667, 0.2356], ["C", 0.8333, 0.5, 0.2356], ["C", 0.0, 0.8333, 0.2356], ["C", 0.0, 0.3333, 0.2356], ["H", 0.1667, 0.6667, 0.2592], ["H", 0.3333, 0.0, 0.2592], ["H", 0.1667, 0.1667, 0.2592], ["H", 0.3333, 0.5, 0.2592], ["H", 0.5, 0.8333, 0.2592], ["H", 0.5, 0.3333, 0.2592], ["H", 0.6667, 0.6667, 0.2592], ["H", 0.8333, 0.0, 0.2592], ["H", 0.6667, 0.1667, 0.2592], ["H", 0.8333, 0.5, 0.2592], ["H", 0.0, 0.8333, 0.2592], ["H", 0.0, 0.3333, 0.2592], ["O", 0.3028, 0.4623, 0.8579], ["Al", 0.3909, 0.0307, 0.7193], ["Al", 0.3121, 0.311, 0.668], ["O", 0.3577, 0.6729, 0.6397], ["Al", 0.4568, 0.6018, 0.7184], ["Al", 0.815, 0.4013, 0.8794], ["O", 0.3764, 0.4973, 0.6871], ["O", 0.9822, 0.9484, 0.7368], ["O", 0.7144, 0.1457, 0.7596], ["Al", 0.3358, 0.1271, 0.8941], ["Al", 0.9137, 0.5006, 0.8247], ["O", 0.9662, 0.6826, 0.8154], ["O", 0.6835, 0.8344, 0.9645], ["O", 0.5034, 0.0345, 0.6384], ["O", 0.1763, 0.1777, 0.8166], ["O", 0.5122, 0.2173, 0.732], ["O", 0.9592, 0.1982, 0.7199], ["O", 0.6889, 0.2051, 0.683], ["O", 0.3344, 0.6689, 0.9652], ["Al", 0.3408, 0.5256, 0.9507], ["Al", 0.825, 0.4691, 0.9412], ["O", 0.2935, 0.4897, 0.9146], ["Al", 0.0978, 0.7581, 0.7876], ["Al", 0.2381, 0.7053, 0.7372], ["O", 0.3283, 0.1568, 0.9647], ["O", 0.048, 0.8286, 0.6879], ["O", 0.0166, 0.5446, 0.6394], ["B", 0.7995, 0.1611, 0.8408], ["Al", 0.7362, 0.6534, 0.8901], ["O", 0.4973, 0.0177, 0.964], ["Al", 0.8567, 0.4953, 0.7577], ["O", 0.1924, 0.6701, 0.7759], ["O", 0.74, 0.5218, 0.7292], ["O", 0.188, 0.9917, 0.916], ["Al", 0.6355, 0.1478, 0.9369], ["O", 0.7224, 0.9209, 0.7313], ["Al", 0.328, 0.1476, 0.8229], ["O", 0.978, 0.5058, 0.9625], ["O", 0.8135, 0.1451, 0.9658], ["O", 0.3402, 0.0975, 0.8575], ["Al", 0.5094, 0.1717, 0.6612], ["O", 0.8073, 0.1653, 0.6408], ["B", 0.7072, 0.8697, 0.7035], ["Al", 0.1617, 0.4951, 0.7856], ["Al", 0.5574, 0.8965, 0.7525], ["O", 0.9947, 0.9621, 0.6404], ["O", 0.5033, 0.5337, 0.9651], ["Al", 0.6507, 0.2113, 0.7893], ["O", 0.1047, 0.4087, 0.751], ["O", 0.4946, 0.3306, 0.6766], ["O", 0.7063, 0.6231, 0.6852], ["O", 0.7834, 0.2146, 0.8675], ["O", 0.4063, 0.7112, 0.7386], ["O", 0.7123, 0.0399, 0.9183], ["O", 0.4675, 0.1142, 0.917], ["Al", 0.9208, 0.2452, 0.7556], ["Al", 0.0507, 0.8335, 0.727], ["O", 0.6413, 0.8123, 0.7766], ["O", 0.4615, 0.129, 0.7988], ["Al", 0.9868, 0.0863, 0.8122], ["O", 0.5077, 0.5208, 0.748], ["O", 0.5143, 0.5179, 0.6376], ["O", 0.9137, 0.8992, 0.7996], ["Al", 0.6432, 0.481, 0.6563], ["O", 0.188, 0.3466, 0.9613], ["Al", 0.5723, 0.3945, 0.7454], ["O", 0.4343, 0.3444, 0.819], ["O", 0.7921, 0.6199, 0.9636], ["O", 0.9949, 0.4928, 0.8583], ["Al", 0.9996, 0.0722, 0.7062], ["Al", 0.2866, 0.3831, 0.8219], ["O", 0.9389, 0.4505, 0.7888], ["O", 0.6767, 0.3837, 0.7756], ["O", 0.2073, 0.3341, 0.6405], ["Al", 0.8404, 0.7471, 0.8228], ["O", 0.8158, 0.6558, 0.6372], ["Al", 0.865, 0.1844, 0.8999], ["O", 0.5749, 0.7581, 0.6938], ["Al", 0.4198, 0.4747, 0.8903], ["Al", 0.6743, 0.1884, 0.7227], ["O", 0.3176, 0.1521, 0.6391], ["Al", 0.486, 0.6526, 0.659], ["Al", 0.5359, 0.6239, 0.7838], ["O", 0.9496, 0.3358, 0.6766], ["O", 0.8861, 0.1003, 0.8407], ["Al", 0.1189, 0.4261, 0.8592], ["O", 0.6758, 0.3195, 0.9622], ["O", 0.1336, 0.6051, 0.706], ["O", 0.93, 0.115, 0.7775], ["O", 0.6669, 0.8025, 0.6398], ["O", 0.7435, 0.4269, 0.8424], ["O", 0.4469, 0.9178, 0.7791], ["O", 0.5318, 0.9946, 0.7222], ["Al", 0.327, 0.0115, 0.9458], ["O", 0.3107, 0.278, 0.9012], ["O", 0.8338, 0.925, 0.6872], ["Al", 0.0489, 0.6653, 0.6681], ["O", 0.3511, 0.0397, 0.6835], ["O", 0.0487, 0.3157, 0.8902], ["O", 0.5713, 0.4997, 0.8691], ["O", 0.1879, 0.8549, 0.9638], ["O", 0.2366, 0.9319, 0.7981], ["O", 0.6632, 0.6108, 0.8083], ["Al", 0.1611, 0.2926, 0.9176], ["Al", 0.1822, 0.9928, 0.6636], ["O", 0.9783, 0.6959, 0.7551], ["O", 0.8242, 0.7538, 0.8594], ["B", 0.7813, 0.5688, 0.7007], ["O", 0.1643, 0.1385, 0.6866], ["O", 0.5793, 0.6177, 0.9128], ["O", 0.8804, 0.551, 0.6871], ["O", 0.8039, 0.5333, 0.904], ["O", 0.9721, 0.9839, 0.9644], ["O", 0.8376, 0.8073, 0.9203], ["O", 0.7383, 0.1816, 0.817], ["O", 0.1141, 0.3917, 0.8194], ["B", 0.3812, 0.982, 0.7914], ["Al", 0.6783, 0.681, 0.9456], ["O", 0.9846, 0.1071, 0.9193], ["Al", 0.6021, 0.4629, 0.8343], ["Al", 0.8154, 0.0036, 0.9452], ["Al", 0.8392, 0.9287, 0.7649], ["O", 0.8042, 0.3118, 0.9162], ["O", 0.1614, 0.8332, 0.641], ["B", 0.8197, 0.2408, 0.6665], ["Al", 0.016, 0.9508, 0.9275], ["Al", 0.0226, 0.4061, 0.7108], ["O", 0.6575, 0.3405, 0.6374], ["Al", 0.8294, 0.8117, 0.6567], ["O", 0.351, 0.5284, 0.7943], ["O", 0.8597, 0.3637, 0.7326], ["O", 0.2349, 0.8784, 0.7345]]}, "definitions": "The barrier for holes is the channel's valence edge less the insulator's, and that for electrons is the insulator's conduction edge less the channel's. By our own rule, the glass's valence edge passes over one filled level for every 20 anions, which in oxides usually puts it 0.2 to 0.7 eV under the highest, and with nitrogen can put it further. Its conduction edge passes over up to as many empty levels that are spread over fewer than ten atoms.", "run_times": ["r²SCAN and HSE06 on the channel's crystal (8 atoms): 8 s on 16 vCPUs (Intel Xeon).", "melt, quench and vibrations of the glass with PET-MAD, 6 runs (125 atoms): 1,231 to 2,042 s each on 4 vCPUs (AMD EPYC, Intel Xeon).", "r²SCAN relaxation of the glass in the DFT code, 6 runs (125 atoms): 107 to 1,003 s each on 16 vCPUs (AMD EPYC, Intel Xeon).", "levels of the glass in the DFT code, once with HSE06 and twice with dielectric-dependent PBE0, 6 runs (125 atoms): 132 to 288 s each on 16 vCPUs (AMD EPYC, Intel Xeon).", "melt and quench of the insulator on the channel with PET-MAD, 10 runs (300 atoms): 664 to 3,143 s each on 16 vCPUs (AMD EPYC, Intel Xeon).", "r²SCAN relaxation of the stack in the DFT code, 10 runs (396 atoms): 184 to 612 s each on 16 vCPUs (Intel Xeon)."]}